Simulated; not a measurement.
{"formula": "Fe2(OH)3Cl", "space_group": "P2_1/c", "property": "a calculation that gave no result", "of": {"calculation": "Bader's analysis"}, "method": {"name": "Bader's analysis, for the crystal as relaxed in r²SCAN+U (U = 2.5 eV on Fe)", "program": "dft"}, "notes": ["The remaining notes are on the crystal's structure and ground state.", "In our tests on oxides, the gap in r²SCAN with a U missed measured ones by 0.5 eV on average, and was about as often too wide as too narrow.", "r²SCAN+U can choose the wrong magnetic order, or give one to a crystal that really has none.", "With a U, an order of the d orbitals can distort a crystal far more than it really does."], "structure": {"cell": {"a": 6.996, "b": 9.334, "c": 6.311, "beta": 90.49}, "sites": [["Fe", "2a", 0, 0, 0], ["Fe", "2b", 0.5, 0, 0], ["Fe", "4e", 0.2497, 0.247, 0.3073], ["O", "4e", 0.0554, 0.2203, 0.0673], ["O", "4e", 0.2395, 0.0201, 0.8211], ["O", "4e", 0.4508, 0.215, 0.0457], ["H", "4e", 0.0508, 0.714, 0.9229], ["H", "4e", 0.2422, 0.519, 0.1795], ["H", "4e", 0.4428, 0.7197, 0.938], ["Cl", "4e", 0.2569, 0.5355, 0.8131]], "relaxed_in": "r²SCAN+U (U = 2.5 eV on Fe)", "starting_structure": "a measured one from the Crystallography Open Database"}, "ground_state": {"method": "r²SCAN+U", "program": "dft", "energy_above_hull_meV_per_atom": 0, "magnetic_order": "ferrimagnetic"}, "notes_on_the_results": {"notes": ["The DFT code has no result, since this run didn't finish.", "The remaining notes are on the crystal's structure and ground state.", "The crystal's relaxation began in space group Pnma with 36 atoms in the primitive cell, and didn't keep that symmetry.", "Its opposed Fe moments are equal, as in an antiferromagnet, and it counts as ferrimagnetic only because no symmetry relates their sites."]}, "run_times": {"this_calculation": ["r²SCAN+U single point with Bader charges, stopped by an error, 2 runs (36 atoms, 96 k-points, spin-polarised): 3.7 to 3.8 min each on 16 vCPUs (AMD EPYC).", "r²SCAN+U single point with Bader charges, stopped by an error (36 atoms, 96 k-points, spin-polarised): 4.5 min on 32 vCPUs (AMD EPYC).", "Together these used 4.4 vCPU-hours."]}}